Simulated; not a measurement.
{"formula": "Ba2LaSbO6", "space_group": "R-3", "property": "point defect", "of": {"defect": "K on Ba's site"}, "method": {"name": "DD-RSH-CAM supercell at one k-point, with the atoms held where r²SCAN left them after a search in PBEsol, and corrected for its size", "program": "VASP 6.6.1, with our DFT code for the band gap and the permittivities, and pydefect 0.10.1 for the correction", "known_error": "Four deep acceptors' levels were 0.4 to 1.2 eV deeper than measured."}, "notes": ["Charges from +1 to −1 were calculated, in a supercell of 60 atoms whose images lie 10.5 Å apart. There, at one mean-value k-point, away from Γ, VASP relaxed ten defect structures with PBEsol, and then, with r²SCAN, the best at each charge that the defect held. A relaxation stops, often at its first step in the second functional, once it is predicted to gain under 4 meV more in the first or 8 meV in the second, and that gain is counted. One that runs out of steps may have up to 50 meV left. The size correction (after Kumagai and Oba) uses a static permittivity of 20 to 27 by axis.", "VASP then ran DD-RSH-CAM on three of the defect's structures and on the perfect cell, with the atoms held. Those are the states that were stable in r²SCAN or might become so, and the hybrid hasn't tested any other charge. The valence-band top is the perfect cell's highest level, moved by r²SCAN's step from its k-point to the true top, and the gap of 7.2 eV is DD-RSH-CAM's by our DFT code. These values leave out spin–orbit coupling, which hardly changes the ground state's gap. DD-RSH-CAM's share of exact exchange falls from 100% at short range to 25% at long range, which is the inverse of the crystal's electronic permittivity, and is half way between at 0.3 Å.", "This K has no valence electron left to give once the defect's charge is −1, so at +1 the further holes are on the host's atoms. Only the nearest neighbours are listed, so longer bonds may be left out.", "In our tests on nine oxides of Zn, Cd or main-group metals, DD-RSH-CAM's gap was always wider than the measured one, by 0.7 eV on average. So this gap may be too wide, and levels may lie nearer one edge or both than is given.", "The remaining notes are on the crystal's structure and ground state.", "The gap in r²SCAN is typically 20 to 30% too narrow, by our tests."], "caution": "Some of these results are doubtful; see the notes after them.", "values": {"host_band_gap_eV": 7.23, "stable_charges": [1, -1], "further_charges_may_be_stable": true, "transition_levels": [{"charges": "+1/-1", "above_valence_band_eV": 1.66, "below_conduction_band_eV": 5.58}]}, "structure": {"cell": {"a": 6.14, "c": 14.852}, "sites": [["Ba", "6c", 0, 0, 0.2517], ["La", "3a", 0, 0, 0], ["Sb", "3b", 0, 0, 0.5], ["O", "18f", 0.031, 0.4669, 0.2441]], "relaxed_in": "r²SCAN", "starting_structure": "a calculated one from the Materials Project"}, "ground_state": {"method": "r²SCAN", "program": "our DFT code", "energy_above_hull_meV_per_atom": 0, "magnetic_order": "none"}, "notes_on_the_results": {"notes": ["As the Fermi level rises through the gap, the defect's charge goes from +1 to −1. (+1/−1) lies 1.66 eV above the valence-band top and 5.58 eV below the conduction-band bottom. It takes more than one electron at once, but there the charge 0 lies 0.01 eV higher, so near that a negative U isn't shown.", "Counting from the valence-band top, the study from r²SCAN's energies, in HSE06's gap of 5.9 eV, has (+1/0) unsettled at 0.37 eV; (0/−1) at 0.88 eV. That puts (0/−1) 4.97 eV below HSE06's conduction-band bottom. That study's energy at a charge of 0 isn't plain r²SCAN's, whose self-interaction tends to spread a carrier. The trapped hole's energy is taken from its orbital, as calculated in the same structure without that carrier.", "At a charge of −1, it has 12 O at 2.90 to 3.38 Å, where Ba had 12 O at 2.78 to 3.37 Å. At a charge of +1, it has 12 O at 2.71 to 3.54 Å, where Ba had 12 O at 2.78 to 3.37 Å, and lies 0.3 Å off the site, and one O atom has moved 0.9 Å towards the defect's site, and two O have formed a bond of 1.52 Å.", "At a charge of 0, DD-RSH-CAM leaves a force of 0.8 eV/Å, net of any in the perfect cell, on an atom of a localised state that misses being stable by 0.01 eV, so that state might gain up to some tenths of an eV by relaxing. With self-interaction taken out, the study in r²SCAN traps a hole 0.88 eV from the valence-band top, at a charge of 0. Methods can differ by half an eV or more on such a carrier, even on one structure.", "Much of the conduction-band bottom lies on La, whose 4f levels r²SCAN misplaces, so the defect's levels are less sure than usual."]}, "run_times": {"this_property": ["Our DFT code, r²SCAN DFPT permittivity and Born charges with their ground state (10 atoms, 4×4×4 k-mesh, further k-points of its own for the field's response): 11 s on 16 vCPUs (AMD EPYC).", "Our DFT code, RPA@r²SCAN dielectric matrix at one q-point with its ground state (10 atoms, 4 k-points, 674 empty bands, 150 eV screening cutoff): 10 s on 16 vCPUs (AMD EPYC).", "Our DFT code, DD-RSH-CAM single point (10 atoms, 3×3×3 k-mesh): 22 s on 16 vCPUs (AMD EPYC).", "Our DFT code, DD-RSH-CAM's screened stand-in single point with band energies (10 atoms, 3×3×3 k-mesh, bands at 1 k-point): 28 s on 16 vCPUs (AMD EPYC).", "Our DFT code, r²SCAN single point (10 atoms, 4×4×4 k-mesh): 7 s on 4 vCPUs (AMD EPYC).", "Our DFT code, HSE06 single point with band energies (10 atoms, 3×3×3 k-mesh, bands at 1 k-point): 16 s on 16 vCPUs (AMD EPYC).", "Our DFT code, r²SCAN single point with band energies (10 atoms, 5×5×5 k-mesh, bands at 4 k-points): 10 s on 4 vCPUs (AMD EPYC).", "Our DFT code, r²SCAN DFPT Γ-point phonons, permittivity and Born charges with their ground state (10 atoms, 4×4×4 k-mesh, further k-points of its own for the field's response): 22 s on 16 vCPUs (AMD EPYC).", "pydefect, finite-size charge corrections, 20 runs: 2 to 3 s each on 4 vCPUs, summing to 45 s.", "Its runs, timed or not, include those on the perfect crystal, and the semilocal search for the defect's structures."]}}